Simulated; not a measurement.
{"formula": "Rb2Cu(CO3)2", "space_group": "C2/m", "property": "magnetic ordering temperature, exchange couplings and magnons", "method": {"name": "r²SCAN+U (U = 3 eV on Cu) fit to collinear orders' energies, with a classical Monte Carlo", "program": "The DFT code and UppASD 6.0.2", "known_error": "Our tests had too few crystals with such spins to give its error."}, "notes": ["The couplings are from the energies of collinear orders, with the relaxed crystal held. 10 runs were made, in cells of up to 22 atoms. The k-meshes have 30 to 36 points.", "They are fitted to E = −Σ J e·e over pairs of unit vectors, so a positive J favours parallel spins. There are 5 couplings, out to 8.2 Å, which take in those of longer bonds. They have as many terms as there are energies, so nothing tests the fit.", "Without a U, this fit gave KCuF₃ five times its measured temperature, so with spins on Cu its temperatures may be far too high.", "The Curie–Weiss temperature is much rougher than an ordering temperature, and can have the wrong sign where couplings compete.", "A coupling's neighbours are the number of such pairs that an atom of its first site has, on average.", "With the same couplings, quantum spins S would have mean-field and Curie–Weiss temperatures (S + 1)/S times as large as these classical ones.", "With a U the couplings and magnons may still be too strong. Classical spins order too low, which can hide that in the temperature.", "The remaining notes are on the crystal's structure and ground state.", "In our tests on ten oxides and oxychlorides of divalent Cu, the gap in r²SCAN with a U missed measured ones by 0.4 eV on average, and was from 1.0 too narrow to 0.4 too wide.", "r²SCAN+U can choose the wrong magnetic order, or give one to a crystal that really has none."], "caution": "Some of these results are doubtful; see the notes after them.", "structure": {"cell": {"a": 11.786, "b": 4.919, "c": 6.527, "beta": 117}, "sites": [["Rb", "4i", 0.1893, 0, 0.6894], ["Cu", "2a", 0, 0, 0], ["C", "4i", 0.4943, 0, 0.2097], ["O", "4i", 0.3783, 0, 0.1583], ["O", "8j", 0.0594, 0.2747, 0.2407]], "relaxed_in": "r²SCAN+U (U = 3 eV on Cu)", "starting_structure": "a calculated one from the Alexandria database"}, "values": {"neel_temperature_K": null, "mean_field_temperature_K": 235, "curie_weiss_temperature_K": -235, "model_keeps_the_order": true, "magnon_bandwidth_meV": 121, "fastest_magnon_speed_km_per_s": 91, "mean_spins_with_what_they_induce_μB": {"Cu": 1.0}, "chief_couplings": [{"pair": "Cu–Cu", "distance_Å": 4.92, "neighbours": 2, "spins": "opposed", "J_meV": -30.4}, {"pair": "Cu–Cu", "distance_Å": 6.39, "neighbours": 4, "spins": "half opposed", "J_meV": 0.0}, {"pair": "Cu–Cu", "distance_Å": 6.53, "neighbours": 2, "spins": "parallel", "J_meV": -0.01}, {"pair": "Cu–Cu", "distance_Å": 6.96, "neighbours": 4, "spins": "half opposed", "J_meV": 0.0}, {"pair": "Cu–Cu", "distance_Å": 8.17, "neighbours": 4, "spins": "opposed", "J_meV": 0.0}]}, "ground_state": {"method": "r²SCAN+U", "program": "dft", "energy_above_hull_meV_per_atom": 12, "magnetic_order": "antiferromagnetic"}, "notes_on_the_results": {"notes": ["All of one atom's couplings add up to: Cu +60.7 meV. In such a sum each counts as positive where it favours this order. In the model, parallel spins lie 61 meV per spin above this order, with the structure held.", "This order isn't quite stable in the model, but cooling it in UppASD finds nothing that is lower by a thousandth of its energy.", "In a classical Monte Carlo (UppASD) it orders at 4.8 K, against 235 K in mean field. Its couplings of over a twentieth of the strongest join the spins only into chains. The Monte Carlo's figure then rests on what little holds the order together, and on the shape of the sample that was simulated, so it isn't given as a value. Whether and where the real crystal orders would also depend on quantum fluctuations and on the anisotropy, which is left out.", "The magnons are from linear spin-wave theory without anisotropy. The long waves' speed in the slowest direction couldn't be settled.", "The remaining notes are on the crystal's structure and ground state.", "The crystal lies 12 meV per atom above another structure of this formula, one built by analogy with a form of K₂CuC₂O₆, in space group Fdd2."]}, "run_times": {"this_property": ["r²SCAN+U single point, 6 runs (22 atoms, spin-polarised): from 5 s (32 k-points) to 25 s (36 k-points) on 16 vCPUs, summing to 80 s.", "r²SCAN+U single point, 4 runs (22 atoms, spin-polarised): from 47 s (30 k-points) to 57 s (32 k-points) on 4 vCPUs (Intel Xeon), summing to 3.5 min.", "UppASD, classical Heisenberg Monte Carlo temperature scan with the model's ground state and spin waves (2 spins and 16 couplings per cell, supercells of some thousands of spins): 35 s on 16 vCPUs (Intel Xeon).", "Together these used 45 vCPU-minutes."]}}